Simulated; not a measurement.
{"formula": "Mg2NiF6", "space_group": "P4_2/mnm", "property": "refractive index and optical absorption", "method": {"name": "r²SCAN+U by independent particles, moved to HSE06's gap, without excitons, local fields, phonons or spin–orbit coupling", "program": "dft", "known_error": "We have no test on magnets, and in our tests on 54 other crystals with direct gaps over 1.2 eV, it missed the refractive index measured below the gap by 3% on average."}, "notes": ["In a magnet one shift for all transitions is crude, and those within an ion's own shell, which colour many such crystals, are missing.", "The onsets share the error of HSE06's gap. In our tests on 44 magnetic insulators of 3d metals, HSE06 missed the measured gap, mostly an edge of absorption, by 0.7 eV on average, and was usually too wide.", "The remaining notes are on the crystal's structure and ground state.", "In our tests on five chlorides and bromides, the gap in r²SCAN with a U was up to 1.5 eV too narrow. We have tested no fluoride, whose gap may be several eV too narrow.", "r²SCAN+U can choose the wrong magnetic order, or give one to a crystal that really has none."], "structure": {"cell": {"a": 4.638, "c": 9.166}, "sites": [["Mg", "4e", 0, 0, 0.3331], ["Ni", "2a", 0, 0, 0], ["F", "4f", 0.3051, 0.3051, 0], ["F", "8j", 0.3019, 0.3019, 0.3315]], "relaxed_in": "r²SCAN+U (U = 2.4 eV on Ni)", "starting_structure": "a calculated one from the Alexandria database"}, "values": {"refractive_index_at_long_wavelengths": 1.44, "electronic_permittivity": 2.06, "refractive_index_at_589_nm": 1.44, "refractive_index_at_589_nm_by_polarisation": {"across c": 1.44, "along c": 1.46}, "birefringence_at_long_wavelengths": 0.02, "birefringence_at_589_nm": 0.02, "abbe_number": 98, "onset_of_direct_absorption_at_1_per_μm_eV": 7.03, "onset_above_band_gap_eV": 0.39, "onset_of_direct_absorption_at_10_per_μm_eV": 7.08, "direct_absorption_at_589_nm_per_μm": 0, "efficiency_of_an_ideal_solar_cell_0.5_μm_thick_by_direct_absorption_percent": 0.0}, "ground_state": {"method": "r²SCAN+U", "program": "dft", "energy_above_hull_meV_per_atom": 2, "magnetic_order": "antiferromagnetic"}, "notes_on_the_results": {"notes": ["Every transition is moved up by 1.11 eV, which makes the least direct gap 6.65 eV, as in HSE06. That is also its band gap, to within 0.02 eV.", "The transition across r²SCAN+U's least direct gap is forbidden or nearly so: its Kane energy 2|p|²/m is under 0.01 eV. The first transition at that point whose mean Kane energy is 1 eV or more lies 2.15 eV higher.", "Direct absorption that is under 1 per μm, but can still matter in a thick piece, begins at the least direct gap of 6.65 eV.", "Some polarisation reaches 1 per μm at 7.02 eV, and each has done so by 7.53 eV. But they don't all reach it at once until 8.17 eV. By axis, it is first reached at 7.02 eV across c and 7.52 eV along c.", "Up to 14 eV, the mean ε₂, smoothed by 0.1 eV, has peaks of 0.15 at 7.1 eV and 1.1 at 9.6 eV."]}, "run_times": {"this_property": ["HSE06 single point with band energies (36 atoms, 12 k-points, bands at 7 k-points, spin-polarised): 2.3 min on 16 vCPUs (AMD EPYC).", "r²SCAN+U single point with independent-particle optics, 2 runs (36 atoms, 96 k-points, spin-polarised): 70 s (1 k-point for the optics, 86 empty bands) and 32 min (118 empty bands, k·p interpolation between the k-points) on 16 vCPUs (AMD EPYC).", "Together these used 9.5 vCPU-hours."]}}